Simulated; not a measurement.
{"formula": "Ga7AlP8", "space_group": "F-43m", "property": "core-level binding energy in X-ray photoemission", "of": {"line": "Al 2p3/2"}, "method": {"name": "HSE06 without the valence electrons' spin–orbit coupling, with a core electron taken out of one atom in a supercell of 64 atoms, and the valence electrons relaxed (ΔSCF)", "program": "dft", "known_error": "In our tests without moments, this calculation in HSE06 missed 25 measured lines of B to Ti by 0.45 eV on average, mostly on the low side."}, "notes": ["The hole leaves the supercell charged. The DFT code adds 0.21 eV for its periodic images, with the electrons' permittivity of 9.1 that it gives in r²SCAN.", "Counted from the valence band's top, an energy tells as much of that top as of the atom's charge, and a spectrum that is counted from the Fermi level would lie higher.", "The energies are the calculation's own, with no measured line to set their scale. In the supercell, the DFT code's search for a lower state of the electrons was off. Satellites, vibrations and surfaces are left out.", "The remaining notes are on the crystal's structure and ground state.", "The gap in r²SCAN is typically 20 to 30% too narrow, by our tests."], "structure": {"cell": {"a": 10.912}, "sites": [["Ga", "4a", 0, 0, 0], ["Ga", "24g", 0.0001, 0.25, 0.25], ["Al", "4b", 0.5, 0.5, 0.5], ["P", "16e", 0.375, 0.375, 0.375], ["P", "16e", 0.875, 0.875, 0.875]], "relaxed_in": "r²SCAN", "starting_structure": "an ordered model of a disordered alloy, made by putting other elements into a structure from the Materials Project or the Crystallography Open Database and relaxing it with the learned potential PET-OMat"}, "values": {"binding_energy_from_the_valence_band_top_eV": 72.54, "counted_from": "the valence band's top"}, "ground_state": {"method": "r²SCAN", "program": "dft", "energy_above_hull_meV_per_atom": 2, "magnetic_order": "none"}, "notes_on_the_results": {"notes": ["The same calculation in plain r²SCAN gives 74.30 eV. Part of that difference is the core's own, and alike in all of the element's crystals."]}, "run_times": {"this_property": ["HSE06 single point (16 atoms, 32 k-points): 31 s on 16 vCPUs (AMD EPYC).", "r²SCAN DFPT permittivity and Born charges with their ground state (16 atoms, 4×4×4 k-mesh, 4×4×4 k-mesh for the density and further k-points of its own for the field's response): 17 s on 16 vCPUs (AMD EPYC).", "pydefect, image-charge correction: 2 s on 4 vCPUs (Intel Xeon).", "HSE06 ΔSCF core-level binding energy from a ground state and a spin-polarised core-hole run (64 atoms, 2×2×2 k-mesh): 18 min on 32 vCPUs (Intel Xeon).", "r²SCAN single point (16 atoms, 32 k-points): 8 s on 4 vCPUs (AMD EPYC).", "r²SCAN ΔSCF core-level binding energy from a ground state and a spin-polarised core-hole run (64 atoms, 2×2×2 k-mesh): 59 s on 16 vCPUs (AMD EPYC).", "Together these used 10 vCPU-hours."]}}